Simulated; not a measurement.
{"formula": "CaYZnIn", "space_group": "P4mm", "property": "plasma frequency and Fermi velocity", "method": {"name": "r²SCAN", "program": "The DFT code and BoltzTraP2 26.3.1", "known_error": "In our tests on 28 metals, its plasma frequencies missed the measured ones by 13% in the median and were mostly too high, most of all in the magnets Fe and FeSn, at 1.7 and 2.6 times the measured."}, "notes": ["BoltzTraP2 interpolated the bands from 195 irreducible k-points. The sums over the Fermi surface are at 300 K, without spin–orbit coupling. The plasma frequency is Drude's, unscreened. All electrons are taken to have one mean free path λ, which isn't calculated. Correlations that make electrons heavier are left out.", "These are the figures of the magnetic order that is given, and can change much with that order."], "caution": "The crystal's structure or ground state is in some doubt; see the notes after the results.", "structure": {"cell": {"a": 3.661, "c": 7.578}, "sites": [["Ca", "1a", 0, 0, 0], ["Y", "1a", 0, 0, 0.4647], ["Zn", "1b", 0.5, 0.5, 0.2472], ["In", "1b", 0.5, 0.5, 0.7267]], "relaxed_in": "r²SCAN", "starting_structure": "a calculated one from the Alexandria database"}, "values": {"plasma_frequency_eV": 4.35, "rms_fermi_velocity_1e5_m_per_s": 6.59, "resistivity_times_mean_free_path_1e-16_ohm_m2": 18.0, "lowest_plasma_frequency_eV": 3.65, "highest_plasma_frequency_eV": 4.66, "resistivity_times_mean_free_path_along_best_axis_1e-16_ohm_m2": 15.8, "resistivity_times_mean_free_path_along_worst_axis_1e-16_ohm_m2": 24.7, "spin_polarisation_of_current_percent": -11}, "ground_state": {"method": "r²SCAN", "program": "dft", "energy_above_hull_meV_per_atom": 40, "magnetic_order": "ferromagnetic", "kind_of_order_is_decided_in_this_method": false}, "notes_on_the_results": {"notes": ["The plasma frequency is 4.66 eV in the ab plane and 3.65 along c, with a root mean square of 4.35.", "The resistivity times λ is 15.8 × 10⁻¹⁶ Ω m² in the ab plane and 24.7 along c, with a harmonic mean of 18.0.", "The mean plasma frequency is 2.91 eV for the majority spin and 3.23 eV for the minority spin, which add in squares. In these sums the two spins have 0.21 and 0.21 states per eV and atom, with root-mean-square velocities of 6.18 and 6.99 × 10⁵ m/s. With one relaxation time, the current's spin polarisation is 11%, in favour of the minority spin.", "The remaining notes are on the crystal's structure and ground state.", "The magnetic order is undecided, since a rougher run with opposed spins, which are slight within the atomic spheres, ended near or below parallel spins and wasn't followed up. DFT often gives a metal weak moments that the real one lacks, so this one's may not be real."]}, "run_times": {"this_property": ["r²SCAN single point with band energies, 3 runs (4 atoms, 1,944 k-points, spin-polarised): from 22 s (bands at 84 k-points) to 26 s (bands at 320 k-points) on 16 vCPUs (AMD EPYC), summing to 73 s.", "BoltzTraP2, band interpolation and Boltzmann transport, 2 runs (4 atoms, 8 bands): 18 s (84 irreducible k-points) and 18 s (195 irreducible k-points) on 4 vCPUs (AMD EPYC).", "Together these used 22 vCPU-minutes."]}}